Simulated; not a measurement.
{"formula": "La3Pd4Zn4", "space_group": "Immm", "property": "phonon spectrum", "method": {"name": "harmonic phonons by finite displacements in r²SCAN", "program": "The DFT code for the forces and phonopy 4.13 for the interpolation, with our own scripts for the force constants and sums", "known_error": "In our tests on crystals that r²SCAN makes metals without moments, the entropy at 298 K was typically 2% from the measured one and at worst 13% too low (13 crystals), the highest optical frequency at Γ, without any longitudinal shift, typically 4% and at worst 14% (14), and the zone's boundary wasn't tested."}, "notes": ["The force constants are from frozen waves at 12 distinct wavevectors, on a superlattice that is at least 14 Å across. The softest waves were calculated again with more k-points.", "The electrons are smeared by 0.15 eV, which weakens any anomaly that comes from the Fermi surface.", "The sums over the modes are given whether or not the crystal survives to each temperature, and leave out anharmonicity, thermal expansion and the electrons' part.", "The k-points can move a metal's low modes far: in our tests a denser mesh raised one by half in one metal, and made a large imaginary one real in another.", "An instability that the Fermi surface causes between the calculated wavevectors could be missed, as could a weak one to a uniform strain.", "The Debye temperature is that of a Debye spectrum with the same mean frequency, and can lie far from the usual one, which rests on the sound waves.", "The dispersion's lines are in the reciprocal axes of the conventional cell, and run from Γ up to the wave that doubles the primitive cell.", "Wavevectors q are in the reciprocal axes of the conventional cell."], "values": {"has_imaginary_modes": false, "highest_frequency_cm-1": 200, "optical_frequencies_at_gamma_cm-1": [47, 53, 61, 72, 74, 76, 78, 80, 86, 87, 96, 99, 101, 103, 109, 113, 114, 122, 122, 125, 135, 138, 140, 140, 175, 177, 177, 179, 182, 186], "frequencies_at_zone_boundary_cm-1": {"q = (1/2, 0, 1/2)": [23, 25, 56, 59, 69, 69, 70, 72, 81, 82, 86, 86, 90, 91, 96, 99, 101, 103, 108, 113, 114, 129, 130, 133, 141, 152, 152, 163, 166, 166, 173, 196, 200], "q = (0, 0, 1)": [25, 27, 30, 44, 49, 70, 76, 77, 78, 80, 81, 84, 90, 96, 96, 103, 105, 108, 109, 112, 118, 120, 126, 128, 137, 138, 141, 168, 177, 181, 181, 182, 183], "q = (0, 1/2, 1/2)": [40, 43, 44, 54, 61, 69, 72, 73, 78, 79, 82, 84, 85, 87, 88, 97, 97, 99, 101, 101, 120, 125, 128, 130, 138, 146, 147, 167, 177, 178, 178, 183, 188], "q = (1/2, 1/2, 0)": [43, 49, 58, 64, 67, 68, 72, 74, 78, 81, 84, 88, 88, 92, 93, 98, 102, 104, 105, 109, 112, 126, 127, 132, 140, 157, 159, 161, 162, 170, 178, 194, 198]}, "dispersion_cm-1": {"(ζ, 0, 0)": {"ζ = 0": [0, 0, 0, 47, 53, 61, 72, 74, 76, 78, 80, 86, 87, 96, 99, 101, 103, 109, 113, 114, 122, 122, 125, 135, 138, 140, 140, 175, 177, 177, 179, 182, 186], "ζ = 1/2": [20, 28, 51, 65, 67, 69, 71, 73, 77, 84, 84, 89, 90, 94, 97, 100, 101, 102, 105, 114, 114, 127, 129, 134, 141, 152, 153, 163, 165, 167, 173, 197, 200], "ζ = 1": [25, 27, 30, 44, 49, 70, 76, 77, 78, 80, 81, 84, 90, 96, 96, 103, 105, 108, 109, 112, 118, 120, 126, 128, 137, 138, 141, 168, 177, 181, 181, 182, 183]}, "(0, ζ, 0)": {"ζ = 0": [0, 0, 0, 47, 53, 61, 72, 74, 76, 78, 80, 86, 87, 96, 99, 101, 103, 109, 113, 114, 122, 122, 125, 135, 138, 140, 140, 175, 177, 177, 179, 182, 186], "ζ = 1/2": [33, 44, 49, 55, 57, 66, 75, 77, 79, 79, 81, 81, 85, 87, 91, 95, 98, 98, 101, 110, 113, 122, 125, 136, 137, 146, 147, 167, 177, 178, 178, 185, 187], "ζ = 1": [25, 27, 30, 44, 49, 70, 76, 77, 78, 80, 81, 84, 90, 96, 96, 103, 105, 108, 109, 112, 118, 120, 126, 128, 137, 138, 141, 168, 177, 181, 181, 182, 183]}, "(0, 0, ζ)": {"ζ = 0": [0, 0, 0, 47, 53, 61, 72, 74, 76, 78, 80, 86, 87, 96, 99, 101, 103, 109, 113, 114, 122, 122, 125, 135, 138, 140, 140, 175, 177, 177, 179, 182, 186], "ζ = 1/2": [12, 17, 39, 43, 51, 65, 67, 72, 79, 80, 85, 85, 88, 95, 99, 102, 103, 107, 112, 114, 119, 124, 126, 130, 137, 138, 141, 171, 177, 179, 180, 182, 186], "ζ = 1": [25, 27, 30, 44, 49, 70, 76, 77, 78, 80, 81, 84, 90, 96, 96, 103, 105, 108, 109, 112, 118, 120, 126, 128, 137, 138, 141, 168, 177, 181, 181, 182, 183]}}, "density_of_states": {"bin_width_cm-1": 20, "percent_of_modes": [0, 4, 9, 15, 21, 15, 11, 6, 12, 6, 0]}, "mean_frequency_cm-1": 108, "mean_frequency_by_element_cm-1": {"La": 90, "Pd": 99, "Zn": 131}, "debye_temperature_of_the_mean_frequency_K": 208, "widest_gap_cm-1": 0, "zero_point_energy_meV_per_atom": 20.1, "vibrational_free_energy_meV_per_atom": {"50 K": 19, "100 K": 12, "200 K": -16, "298 K": -56, "600 K": -223, "1000 K": -505}, "vibrational_entropy_J_per_K_mol_atoms": {"50 K": 7.4, "100 K": 18.9, "200 K": 34.3, "298 K": 43.8, "600 K": 61.0, "1000 K": 73.7}, "isochoric_heat_capacity_J_per_K_mol_atoms": {"50 K": 12.5, "100 K": 20.1, "200 K": 23.6, "298 K": 24.3, "600 K": 24.8, "1000 K": 24.9}, "isochoric_specific_heat_at_298_K_J_per_g_K": 0.242, "mean_on_site_force_constant_N_per_m": {"La": 75, "Pd": 71, "Zn": 75}, "rms_displacement_along_one_axis_at_298_K_Å": {"La": 0.111, "Pd": 0.116, "Zn": 0.123}, "rms_displacement_along_one_axis_at_0_K_Å": {"La": 0.04, "Pd": 0.044, "Zn": 0.05}, "rms_displacement_by_axis_at_298_K_Å": {"La": {"a": 0.11, "b": 0.115, "c": 0.109}, "Pd": {"a": 0.113, "b": 0.125, "c": 0.109}, "Zn": {"a": 0.125, "b": 0.118, "c": 0.125}}}, "structure": {"cell": {"a": 4.198, "b": 7.426, "c": 14.443}, "sites": [["La", "2a", 0, 0, 0], ["La", "4j", 0.5, 0, 0.3697], ["Pd", "4h", 0, 0.1981, 0.5], ["Pd", "4i", 0, 0, 0.2162], ["Zn", "8l", 0, 0.3103, 0.3272]], "relaxed_in": "r²SCAN", "starting_structure": "a calculated one from the Materials Project"}, "ground_state": {"method": "r²SCAN", "program": "dft", "energy_above_hull_meV_per_atom": 0, "magnetic_order": "none"}, "notes_on_the_results": {"notes": ["The zone's boundary is listed only where a wave doubles the cell. The softest mode there has 36% of its kinetic energy on Pd, 34% on Zn and 30% on La. Pd moves furthest.", "The spectrum has no gap wider than 6 cm⁻¹."]}, "run_times": {"this_property": ["r²SCAN single point (11 atoms, 384 k-points): 39 s on 4 vCPUs (AMD EPYC).", "r²SCAN single point, 126 runs: from 25 s (11 atoms, 1,024 k-points) to 6.7 min (22 atoms, 512 k-points) on 16 vCPUs (AMD EPYC), summing to 6.5 h.", "phonopy, phonon spectrum and thermal properties from given force constants (11 atoms): 2 s on 4 vCPUs (AMD EPYC).", "phonopy, phonon density of states from given force constants (11 atoms): 2 s on 4 vCPUs (AMD EPYC).", "phonopy, phonon dispersion from given force constants (11 atoms): 1 s on 4 vCPUs (AMD EPYC).", "Together these used 104 vCPU-hours."]}}